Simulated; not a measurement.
{"formula": "K2U7O22", "space_group": "Pbam", "property": "spin–orbit splittings at the band edges", "method": {"name": "r²SCAN with spin–orbit coupling", "program": "dft", "known_error": "In our tests on 11 semiconductors with no atom heavier than tellurium, r²SCAN's split-off energies were typically 5% under the measured ones (in Carrier and Wei, arXiv:cond-mat/0403409), while its gaps are usually too narrow, and its spin splittings have had only one test against measurement (Sakano et al., arXiv:1205.3005)."}, "notes": ["The bands, and so the gap, were made self-consistent with spin–orbit coupling, with no atom moved.", "The crystal has an inversion, which with time reversal keeps every level twofold, so no band's spins are split.", "Coordinates of k are in the reciprocal axes of the conventional cell.", "The remaining notes are on the crystal's structure and ground state.", "Where empty 5f levels set the gap, that in r²SCAN can be far narrower than a hybrid functional's, and we haven't tested it against measurement.", "With spin–orbit coupling a gap in r²SCAN is usually too narrow, so it needn't be nearer the real one than the gap without."], "caution": "The crystal's structure or ground state is in some doubt; see the notes after the results.", "values": {"r²SCAN_gap_without_the_coupling_eV": 1.72, "r²SCAN_gap_with_the_coupling_eV": 1.36, "valence_top_at": "Γ", "conduction_bottom_at": "zone-boundary point k = (0.5, 0.5, 0.5)", "valence_spin_splitting_meV": 0, "valence_spin_splitting_coefficient_α_eV_Å": 0, "conduction_spin_splitting_meV": 0, "conduction_spin_splitting_coefficient_α_eV_Å": 0}, "structure": {"cell": {"a": 6.957, "b": 19.675, "c": 7.262}, "sites": [["K", "4g", 0.1905, 0.3129, 0], ["U", "2b", 0, 0, 0.5], ["U", "4g", 0.2294, 0.044, 0], ["U", "4h", 0.023, 0.7839, 0.5], ["U", "4h", 0.0532, 0.5968, 0.5], ["O", "4e", 0, 0, 0.193], ["O", "4g", 0.1095, 0.1232, 0], ["O", "4g", 0.1647, 0.461, 0], ["O", "4h", 0.0689, 0.0938, 0.5], ["O", "4h", 0.163, 0.3262, 0.5], ["O", "4h", 0.193, 0.4867, 0.5], ["O", "4h", 0.205, 0.6929, 0.5], ["O", "8i", 0.0247, 0.7803, 0.251], ["O", "8i", 0.0805, 0.5928, 0.241]], "relaxed_in": "r²SCAN", "starting_structure": "a calculated one from the Materials Project"}, "ground_state": {"method": "r²SCAN", "program": "dft", "energy_above_hull_meV_per_atom": 9, "magnetic_order": "none"}, "notes_on_the_results": {"notes": ["Without the coupling, neither edge is a threefold level that lies clear of the other bands, so no split-off energy is given.", "The remaining notes are on the crystal's structure and ground state.", "The ground state's band edges weren't searched for again with spin–orbit coupling, so its gap with that may be too wide."]}, "run_times": {"this_property": ["r²SCAN+SOC single point with band energies (62 atoms, 12 k-points, with a search for the band edges over many further k-points): 71 s on 16 vCPUs (AMD EPYC)."]}}